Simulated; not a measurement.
{"formula": "Sr(OH)Cl", "space_group": "P6_3mc", "property": "Raman spectrum", "method": {"name": "harmonic modes at Γ, from force constants, Born charges and Raman tensors by perturbation theory in r²SCAN, with Placzek's formula for a powder's areas at 532 nm and 300 K, off resonance", "program": "The DFT code, with our own scripts for the modes, their symmetries and their areas", "known_error": "In our tests on 40 insulators, half of 110 measured Raman lines were met within 1.4%, and nine in ten within 7%; the line of largest area was the one that is measured strongest in 8 of 10 crystals (whose spectra we took from memory), and no efficiency was set against a measured one."}, "notes": ["Strongest means of largest area. Widths aren't calculated, and a narrow line may stand taller.", "Only a few kinds of bond are examined in naming a mode's motion, so it may also stretch others.", "Polar modes are given at their transverse frequencies, with only the Raman area that is scattered within about 15 cm⁻¹ of those. Their longitudinal and oblique waves scatter at other frequencies, and are left out of the lines, the total and the shares.", "Stability away from Γ wasn't calculated.", "The remaining notes are on the crystal's structure and ground state.", "The gap in r²SCAN is typically 20 to 30% too narrow, by our tests."], "structure": {"cell": {"a": 4.152, "c": 9.944}, "sites": [["Sr", "2b", "1/3", "2/3", 0], ["O", "2a", 0, 0, 0.066], ["H", "2a", 0, 0, 0.1631], ["Cl", "2b", "1/3", "2/3", 0.3124]], "relaxed_in": "r²SCAN", "starting_structure": "a calculated one from the Materials Project"}, "values": {"lines_allowed_by_symmetry": 10, "strongest_line_cm-1": 3765, "strongest_line_percent_of_area": 38, "strongest_line_efficiency_1e-9_per_cm_per_sr": 42, "total_efficiency_1e-9_per_cm_per_sr": 110, "lines": [{"frequency_cm-1": 48, "symmetry": "E2", "area_percent_of_strongest": null, "kinetic_energy_and_motion": "Sr 71%, Cl 18%"}, {"frequency_cm-1": 121, "symmetry": "E2", "area_percent_of_strongest": 1, "kinetic_energy_and_motion": "Cl 82%, Sr 16%"}, {"frequency_cm-1": 129, "symmetry": "E1", "area_percent_of_strongest": 5, "kinetic_energy_and_motion": "Cl 74%, Sr 24%"}, {"frequency_cm-1": 176, "symmetry": "A1", "area_percent_of_strongest": 16, "kinetic_energy_and_motion": "Cl 63%, Sr 34%"}, {"frequency_cm-1": 278, "symmetry": "A1", "area_percent_of_strongest": 9, "kinetic_energy_and_motion": "O 80%; shifts OH groups"}, {"frequency_cm-1": 293, "symmetry": "E2", "area_percent_of_strongest": 51, "kinetic_energy_and_motion": "O 83%; shifts OH groups"}, {"frequency_cm-1": 294, "symmetry": "E1", "area_percent_of_strongest": "<1", "kinetic_energy_and_motion": "O 83%; shifts OH groups"}, {"frequency_cm-1": 617, "symmetry": "E1", "area_percent_of_strongest": 21, "kinetic_energy_and_motion": "H 96%; turns OH groups"}, {"frequency_cm-1": 618, "symmetry": "E2", "area_percent_of_strongest": 55, "kinetic_energy_and_motion": "H 96%; turns OH groups"}, {"frequency_cm-1": 3765, "symmetry": "A1", "area_percent_of_strongest": 100, "kinetic_energy_and_motion": "H 94%; stretches O–H"}], "optical_modes_by_where_symmetry_allows_them": {"Raman": "4E2", "Raman and infrared": "3A1 + 3E1", "neither Raman nor infrared": "4B1"}, "mean_electronic_permittivity": 2.63}, "ground_state": {"method": "r²SCAN", "program": "dft", "energy_above_hull_meV_per_atom": 0, "magnetic_order": "none"}, "notes_on_the_results": {"notes": ["Its lines under 50 cm⁻¹ aren't counted among the strongest, in the shares or in the efficiencies. They lie close to the laser's own line, and their areas go nearly as the inverse square of an unsure frequency. As calculated, and in percent of the strongest line above 50 cm⁻¹, the area is 32 at 48 cm⁻¹.", "In the vibration at 3765 cm⁻¹, with the largest move of an atom taken as 0.1 Å, the first-order changes of length include +0.11 Å for O–H (0.97 Å long)."]}, "run_times": {"this_property": ["r²SCAN DFPT Γ-point phonons, permittivity and Born charges with their ground state (8 atoms, 108 k-points, further k-points of its own for the field's response): 11 s on 16 vCPUs (AMD EPYC).", "r²SCAN DFPT Raman tensors and χ⁽²⁾ with their ground state (8 atoms, 32 k-points, 108-point k-mesh for the density and further k-points of its own for the field's response): 22 s on 16 vCPUs (AMD EPYC).", "Together these used 8.8 vCPU-minutes."]}}